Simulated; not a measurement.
{"formula": "KNa2RhF6", "space_group": "P2_1/c", "property": "relaxed structure and formation energy", "method": {"name": "r²SCAN", "program": "dft", "known_error": "On oxides and halides in our tests, it missed measured formation enthalpies by 0.07 eV per atom and volumes by 1% on average. Its competing phases and elements may have used any of our builds. Put on one zero, their energies agreed within 0.13 meV per atom in nine of ten, but about one magnetic run in fifty ended in another state."}, "notes": ["The hull is built from a list of measured and predicted phases of these elements, in the same method. Most of those were relaxed by a learned potential and then loosely by DFT, which in a few left the potential's cell as it was.", "In our tests the cohesive energies of 22 transition metals missed by 0.4 eV per atom on average, and a compound carries its elements' errors in proportion.", "A label such as F1 counts that element's sites, in the structure's order.", "The formation energy is relative to bcc K, bcc Na, fcc Rh and F₂ molecules.", "In our tests on compounds of Rh, Ir, Pd, Pt or Au with oxygen or a halogen, the gap in r²SCAN was typically 30 to 50% narrower than HSE06's, which may itself be too wide."], "structure": {"cell": {"a": 5.689, "b": 6.144, "c": 9.92, "beta": 124.03}, "sites": [["K", "2a", 0, 0, 0], ["Na", "4e", 0.2135, 0.0272, 0.7155], ["Rh", "2d", 0.5, 0, 0.5], ["F", "4e", 0.1762, 0.1488, 0.481], ["F", "4e", 0.2235, 0.7372, 0.8681], ["F", "4e", 0.4359, 0.1437, 0.3017]], "relaxed_in": "r²SCAN", "before_relaxation": {"source": "a calculated one from the Alexandria database", "space_group": "P2_1/c", "cell": {"a": 5.819, "b": 6.199, "c": 10.165, "beta": 123.99}, "sites": [["K", "2a", 0, 0, 0], ["Na", "4e", 0.2177, 0.0294, 0.7165], ["Rh", "2d", 0.5, 0, 0.5], ["F", "4e", 0.1726, 0.1473, 0.4765], ["F", "4e", 0.2357, 0.7475, 0.8772], ["F", "4e", 0.4285, 0.1342, 0.2984]]}}, "values": {"formation_energy_eV_per_atom": -2.572, "energy_above_hull_meV_per_atom": 43, "cohesive_energy_eV_per_atom": 3.94, "band_gap_eV": 2.8, "gap_is_direct": false, "least_direct_gap_eV": 2.83, "density_g_per_cm3": 3.49, "volume_Å3_per_atom": 14.37, "magnetic_order": "none", "dimensions_of_bonding": 3, "is_polar": false, "nearest_neighbours_Å": {"Rh–F": 1.97, "Na–F": 2.25, "K–F": 2.43}, "neighbours": {"K": "6 F (2 at 2.43, 2 at 2.75 and 2 at 2.79 Å, the nearest two 180° apart) [4 more F at 3.45 Å]", "Na": "6 F at 2.25 to 2.50 Å", "Rh": "6 F (2 at 1.97, 2 at 1.99 and 2 at 2.00 Å) [RhF₆ octahedron, angles 86 to 94°]", "F1": "1 Rh at 1.97 Å, 2 Na at 2.25 and 2.34 Å and 1 K at 2.43 Å", "F2": "1 Rh at 2.00 Å, 2 Na at 2.32 and 2.50 Å and 1 K at 2.79 Å", "F3": "1 Rh at 1.99 Å, 2 Na at 2.28 and 2.34 Å and 1 K at 2.75 Å"}, "shortest_distances_of_other_pairs_Å": {"Na–Rh": 3.34, "K–Na": 3.4, "Na–Na": 3.56}, "lowest_mixture_of_other_formulas": [{"formula": "Na3RhF6", "space_group": "P2_1/c", "share_of_atoms": 0.5, "formation_energy_eV_per_atom": -2.582, "structure_is_by_analogy": true}, {"formula": "K2NaRhF6", "space_group": "Fm-3m", "share_of_atoms": 0.5, "formation_energy_eV_per_atom": -2.648, "structure_is_from": "the Materials Project"}], "energy_above_that_mixture_meV_per_atom": 43}, "notes_on_the_results": {"notes": ["DFT reaches this structure both by itself and after a learned potential has taken the relaxation's first steps. No distortion of lower symmetry was looked for, except any that an order of spins or orbitals brings, so the crystal may be unstable against one.", "Through its 6 F, Na shares edges with 1 Na and 2 Rh, and corners with 4 Na (Na–F–Na 122 to 133°) and 2 Rh. Through its 6 F, Rh shares edges with 4 Na, and corners with 4 Na. That count leaves out K.", "Another structure of this formula, one from the Materials Project in space group Fm-3m, lies 187 meV per atom above the crystal.", "No moments survive from a start with parallel spins.", "The band gap is indirect, from the zone-boundary point k = (0.5, 0, 0) to the zone-boundary point k = (0.5, 0.5, 0). The least direct gap lies at the zone-boundary point k = (0.5, 0, 0). Here k is in the reciprocal axes of the conventional cell."]}, "run_times": {"relaxation_and_ground_state": ["The learned potential PET-MAD, first guess at the structure, which DFT may not use (20 atoms): 15 s on 4 vCPUs (AMD EPYC).", "r²SCAN single point, 2 runs (20 atoms, 36 k-points, spin-polarised): 31 to 32 s each on 4 vCPUs (Intel Xeon).", "r²SCAN single point (20 atoms, 140 k-points): 11 s on 16 vCPUs (Intel Xeon).", "r²SCAN relaxation, 2 runs (20 atoms, 5 steps): 7 s (24 k-points) and 8 s (36 k-points) on 16 vCPUs (Intel Xeon).", "r²SCAN single point with band energies, 2 runs (20 atoms, 36 k-points): 12 s (bands at 97 k-points) and 15 s (bands at 61 k-points) on 16 vCPUs (Intel Xeon).", "Together these used 19 vCPU-minutes."]}}